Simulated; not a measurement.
{"formula": "PrBi2O4Br", "space_group": "P4/mmm", "property": "phonon spectrum", "method": {"name": "harmonic phonons by finite displacements in r²SCAN", "program": "Our DFT code for the forces and phonopy 4.13 for the interpolation, with our own scripts for the force constants and sums", "known_error": "In our tests of r²SCAN on insulators without moments, the highest optical frequency at Γ, without any longitudinal shift, was typically 1.3% from the measured one (91 crystals) and the entropy at 298 K 1.2% (62), with nine in ten within about 6 and 4%, but one soft polar mode was 30% too low."}, "notes": ["The force constants are from frozen waves at 7 distinct wavevectors, on a superlattice that is at least 11 Å across.", "The LO–TO splitting is from Born charges and ε∞ found by perturbation theory in our DFT code with r²SCAN.", "The optical frequencies at Γ are without the shift of the longitudinal modes.", "The sums over the modes are given whether or not the crystal survives to each temperature, and leave out anharmonicity and thermal expansion.", "The sums also lack the part of the 4f electrons that are held in the core.", "An instability between the calculated wavevectors could be missed, as could a weak one to a uniform strain.", "The Debye temperature is that of a Debye spectrum with the same mean frequency, and can lie far from the usual one, which rests on the sound waves.", "The dispersion's lines are in the reciprocal axes of the conventional cell, and run from Γ up to the wave that doubles the primitive cell. A point with * is interpolated, which is least sure for the lowest branches, and can make a real mode imaginary. At ζ = 0 the longitudinal modes have their shift for that direction.", "The vibrations are calculated without spin–orbit coupling, which can shift them with such heavy atoms.", "Our tests of these vibrations against measurement had no crystal with a partly filled 4f shell in the core.", "The remaining notes are on the crystal's structure and ground state.", "Pr is calculated as trivalent, with its 4f electrons held in the core, so their moment and levels are left out. Its PAW file is pslibrary's, regenerated with an added f projector that was set by agreement with VASP.", "Pr's filled 4f level can really lie above the anions' bands, and narrow the gap greatly.", "The gap in r²SCAN is typically 20 to 30% too narrow, by our tests.", "With spin–orbit coupling a gap in r²SCAN is usually too narrow, so it needn't be nearer the real one than the gap without.", "The ground state's values with spin–orbit coupling are our DFT code's without it, plus the changes that VASP finds in r²SCAN, since our DFT code can't add it with our PAW files that hold 4f electrons in the core."], "caution": "The crystal's structure or ground state is in some doubt; see the notes after the results.", "structure": {"cell": {"a": 3.96, "c": 9.371}, "sites": [["Pr", "1a", 0, 0, 0], ["Bi", "2h", 0.5, 0.5, 0.2731], ["O", "4i", 0, 0.5, 0.1592], ["Br", "1b", 0, 0, 0.5]], "relaxed_in": "r²SCAN", "starting_structure": "a measured one from the Crystallography Open Database"}, "values": {"has_imaginary_modes": false, "highest_frequency_cm-1": 548, "optical_frequencies_at_gamma_cm-1": [56, 56, 59, 59, 79, 107, 107, 116, 201, 261, 261, 265, 265, 308, 401, 410, 428, 428, 444, 444, 519], "highest_longitudinal_frequency_at_gamma_cm-1": 521, "frequencies_at_zone_boundary_cm-1": {"Z": [20, 20, 41, 51, 51, 60, 60, 88, 107, 107, 128, 202, 262, 262, 264, 264, 309, 400, 429, 429, 444, 444, 519, 521], "X": [62, 64, 65, 68, 79, 84, 91, 102, 107, 143, 175, 187, 249, 347, 371, 374, 375, 381, 385, 407, 408, 466, 479, 487], "R": [62, 63, 66, 76, 81, 84, 85, 106, 107, 131, 180, 186, 249, 348, 371, 374, 376, 381, 383, 406, 410, 462, 483, 486], "M": [79, 90, 90, 100, 100, 112, 122, 125, 135, 135, 196, 196, 198, 228, 230, 295, 295, 300, 336, 336, 451, 522, 527, 548], "A": [80, 91, 91, 101, 101, 118, 118, 122, 134, 134, 196, 196, 199, 228, 230, 295, 295, 300, 336, 336, 454, 525, 530, 541]}, "dispersion_cm-1": {"(ζ, 0, 0)": {"ζ = 0": [0, 0, 0, 56, 56, 59, 78, 79, 107, 113, 116, 201, 261, 265, 265, 308, 401, 410, 410, 428, 444, 444, 504, 519], "ζ = 1/8*": [16, 29, 46, 58, 60, 68, 78, 81, 108, 110, 131, 193, 271, 273, 274, 313, 393, 408, 410, 426, 442, 448, 503, 514], "ζ = 1/4*": [40, 50, 62, 62, 75, 77, 87, 89, 107, 116, 157, 183, 268, 297, 298, 337, 384, 403, 407, 418, 434, 456, 497, 503], "ζ = 3/8*": [60, 61, 63, 64, 77, 85, 89, 100, 107, 134, 176, 178, 254, 328, 336, 360, 382, 394, 401, 406, 419, 463, 486, 492], "ζ = 1/2": [62, 64, 65, 68, 79, 84, 91, 102, 107, 143, 175, 187, 249, 347, 371, 374, 375, 381, 385, 407, 408, 466, 479, 487]}, "(ζ, ζ, 0)": {"ζ = 0": [0, 0, 0, 56, 56, 59, 78, 79, 107, 113, 116, 201, 261, 265, 265, 308, 401, 410, 410, 428, 444, 444, 504, 519], "ζ = 1/8*": [25, 33, 60, 65, 69, 71, 77, 87, 104, 123, 132, 189, 245, 252, 307, 312, 392, 410, 417, 420, 433, 458, 505, 513], "ζ = 1/4*": [62, 65, 75, 77, 78, 87, 96, 100, 111, 156, 161, 172, 214, 236, 293, 328, 363, 389, 393, 406, 426, 493, 506, 522], "ζ = 3/8*": [77, 86, 86, 91, 97, 100, 103, 118, 124, 153, 185, 187, 201, 231, 259, 307, 317, 324, 359, 363, 444, 517, 521, 539], "ζ = 1/2": [79, 90, 90, 100, 100, 112, 122, 125, 135, 135, 196, 196, 198, 228, 230, 295, 295, 300, 336, 336, 451, 522, 527, 548]}, "(0, 0, ζ)": {"ζ = 0": [0, 0, 0, 56, 56, 59, 59, 107, 107, 110, 116, 202, 261, 261, 265, 265, 308, 401, 428, 428, 444, 444, 519, 521], "ζ = 1/8*": [7, 7, 14, 55, 55, 59, 59, 105, 107, 107, 120, 202, 261, 261, 265, 265, 308, 401, 428, 428, 444, 444, 519, 521], "ζ = 1/4*": [13, 13, 27, 53, 53, 59, 59, 98, 107, 107, 124, 202, 262, 262, 264, 264, 308, 401, 428, 428, 444, 444, 519, 521], "ζ = 3/8*": [18, 18, 37, 52, 52, 60, 60, 91, 107, 107, 127, 202, 262, 262, 264, 264, 309, 400, 429, 429, 444, 444, 519, 521], "ζ = 1/2": [20, 20, 41, 51, 51, 60, 60, 88, 107, 107, 128, 202, 262, 262, 264, 264, 309, 400, 429, 429, 444, 444, 519, 521]}}, "density_of_states": {"bin_width_cm-1": 40, "percent_of_modes": [1, 16, 20, 5, 8, 3, 6, 6, 6, 8, 8, 3, 9, 2]}, "mean_frequency_cm-1": 242, "mean_frequency_by_element_cm-1": {"Pr": 143, "Bi": 108, "O": 375, "Br": 78}, "debye_temperature_of_the_mean_frequency_K": 465, "widest_gap_cm-1": 0, "zero_point_energy_meV_per_atom": 45.1, "vibrational_free_energy_meV_per_atom": {"50 K": 44, "100 K": 41, "200 K": 24, "298 K": -2, "600 K": -121, "1000 K": -337}, "vibrational_entropy_J_per_K_mol_atoms": {"50 K": 3.9, "100 K": 10.4, "200 K": 21.2, "298 K": 29.3, "600 K": 45.4, "1000 K": 57.8}, "isochoric_heat_capacity_J_per_K_mol_atoms": {"50 K": 6.8, "100 K": 12.3, "200 K": 18.8, "298 K": 21.6, "600 K": 24.0, "1000 K": 24.6}, "isochoric_specific_heat_at_298_K_J_per_g_K": 0.246, "mean_on_site_force_constant_N_per_m": {"Pr": 203, "Bi": 194, "O": 142, "Br": 31}, "rms_displacement_along_one_axis_at_298_K_Å": {"Pr": 0.078, "Bi": 0.08, "O": 0.088, "Br": 0.131}, "rms_displacement_along_one_axis_at_0_K_Å": {"Pr": 0.032, "Bi": 0.031, "O": 0.057, "Br": 0.053}, "rms_displacement_by_axis_at_298_K_Å": {"Pr": {"c": 0.093, "perpendicular to c": 0.07}, "Bi": {"c": 0.082, "perpendicular to c": 0.079}, "O": {"c": 0.099, "perpendicular to c": 0.082}, "Br": {"c": 0.133, "perpendicular to c": 0.129}}}, "ground_state": {"method": "r²SCAN", "program": "our DFT code", "energy_above_hull_meV_per_atom": 0, "magnetic_order_without_4f_moments": "none"}, "notes_on_the_results": {"notes": ["The zone's boundary is listed only where a wave doubles the cell. The softest mode there has 71% of its kinetic energy on Bi and 20% on Pr, and moves the atoms mostly perpendicular to c.", "The spectrum has no gap wider than 6 cm⁻¹.", "The remaining notes are on the crystal's structure and ground state.", "The ground state's band edges weren't searched for again with spin–orbit coupling, so its gap with that may be too wide."]}, "run_times": {"this_property": ["Our DFT code, r²SCAN single point, 9 runs (8 atoms, 144 k-points): 9 to 19 s each on 4 vCPUs (AMD EPYC), summing to 2.6 min.", "Our DFT code, r²SCAN single point, 24 runs: from 10 s (16 atoms, 72 k-points) to 28 s (32 atoms, 36 k-points) on 16 vCPUs (AMD EPYC), summing to 6.1 min.", "Our DFT code, r²SCAN DFPT permittivity and Born charges with their ground state (8 atoms, 100 k-points, 400-point k-mesh for the field's response in a reduced basis, 1,176-point k-mesh for the sum of the electric susceptibility): 2.1 min on 4 vCPUs (AMD EPYC).", "phonopy, phonon spectrum and thermal properties from given force constants (8 atoms): 2 s on 4 vCPUs (AMD EPYC).", "phonopy, phonon density of states from given force constants (8 atoms): 2 s on 4 vCPUs (AMD EPYC).", "phonopy, phonon dispersion from given force constants (8 atoms): 2 s on 4 vCPUs (AMD EPYC).", "Together these used 1.9 vCPU-hours."]}}